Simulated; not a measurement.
{"formula": "Sc4Pd2CuZn", "space_group": "R-3m", "property": "electric field gradients and quadrupole couplings", "method": {"name": "r²SCAN", "program": "dft", "known_error": "In our tests on 74 crystals, 83 quadrupole couplings of various elements lay typically 10% from the measured ones, and within 25% four times in five, though small ones can be far off."}, "notes": ["The gradients are for atoms at rest. Vzz is the tensor's principal value of largest size. A coupling is the size of eQVzz/h, for the isotope's tabulated quadrupole moment Q (Stone, IAEA, INDC(NDS)-0833, 2021). A site's number counts its element's sites in the structure's order."], "caution": "Some of these results are doubtful; see the notes after them.", "structure": {"cell": {"a": 4.653, "c": 22.799}, "sites": [["Sc", "6c", 0, 0, 0.1226], ["Sc", "6c", 0, 0, 0.3729], ["Pd", "6c", 0, 0, 0.2473], ["Cu", "3a", 0, 0, 0], ["Zn", "3b", 0, 0, 0.5]], "relaxed_in": "r²SCAN", "starting_structure": "a calculated one from the Alexandria database"}, "values": {"sites": {"Sc1": {"Vzz_1e21_V_per_m2": 0.15, "asymmetry": 0.0, "isotope": "45Sc", "quadrupole_coupling_size_MHz": 0.776, "highest_NQR_line_MHz": 0.166}, "Sc2": {"Vzz_1e21_V_per_m2": -0.19, "asymmetry": 0.0, "isotope": "45Sc", "quadrupole_coupling_size_MHz": 1.04, "highest_NQR_line_MHz": 0.222}, "Pd": {"Vzz_1e21_V_per_m2": null}, "Cu": {"Vzz_1e21_V_per_m2": 0.33, "asymmetry": 0.0, "Vzz_axis": "along c (towards a neighbouring Sc)", "isotope": "63Cu", "quadrupole_coupling_size_MHz": 1.73, "highest_NQR_line_MHz": 0.866}, "Zn": {"Vzz_1e21_V_per_m2": -0.62, "asymmetry": 0.0, "isotope": "67Zn", "quadrupole_coupling_size_MHz": 1.83, "highest_NQR_line_MHz": 0.55}}}, "ground_state": {"method": "r²SCAN", "program": "dft", "energy_above_hull_meV_per_atom": 11, "magnetic_order": "none"}, "notes_on_the_results": {"notes": ["In 10²¹ V/m², Vzz comes out as −0.01 (asymmetry 0.00) at Pd. That isn't given as a value, since it's what is left of large parts that cancel, on which our codes have disagreed.", "At Cu, a coarser mesh of k-points changes the gradient by 7%.", "By Löwdin's projections, Cu's d orbitals hold 9.70 electrons, and dxy + dx²−y² − (dxz + dyz)/2 − dz² is 0.00, with z along the axis of Vzz. These counts move charge from anions to cations, so they compare only between sites with like neighbours, and to about 0.03 electron. A positive imbalance makes Vzz more positive, but uneven p orbitals, which aren't counted, often outweigh it.", "At Sc1, Sc2 and Zn, a coarser mesh of k-points may change the gradient by up to a quarter, or by 0.04 × 10²¹ V/m² where it is small."]}, "run_times": {"this_property": ["r²SCAN single point with electric field gradients (8 atoms, 2,916 k-points): 9 s on 16 vCPUs (AMD EPYC).", "r²SCAN single point with electric field gradients (8 atoms, 1,372 k-points): 21 s on 4 vCPUs (AMD EPYC).", "r²SCAN single point (8 atoms, 784 k-points): 20 s on 4 vCPUs (AMD EPYC).", "Together these used 5.1 vCPU-minutes."]}}